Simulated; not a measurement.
{"formula": "Th3P4", "space_group": "I-43d", "property": "band gap's change with temperature", "method": {"name": "the non-adiabatic theory of Allen, Heine and Cardona, with r²SCAN's electrons and harmonic phonons from displaced atoms in a supercell, and a learned potential's thermal expansion", "program": "VASP 6.6.1, with our DFT code for the Born charges, the electronic permittivity and the expansion's effect on the gap; UPET 0.3.1 for the learned potentials; phonopy 4.13.0 to test the phonons; and our own scripts for the force constants, the longest polar waves, Fröhlich's estimate and the expansion", "known_error": "In our tests on tetrahedral group IV, III–V and II–VI semiconductors, 12 slopes near 300 K were typically 12% off measurement, mostly too gentle, and 15 zero-point shifts 40% off (most against the values in Miglio et al., arXiv:2011.12765), mostly too large in size, but other crystals may err far more: in LiH the method missed nearly all of the gap's measured fall from 0 to 300 K."}, "notes": ["Each shift, and each change of the cell, is from the static crystal, whose atoms are at rest. A band edge's shift is positive upward in energy. The edges' wave vectors are the ground state's, and a real or warm crystal may order its valleys otherwise. Excitons, spin–orbit coupling and the phonons' anharmonicity are left out.", "The thermal expansion is by the quasi-harmonic approximation to first order, in the learned potential PET-MAD, on a structure that the potential relaxed and DFT didn't. Its strains are put on the cell that is given, and DFT gives their effect on the gap.", "Such potentials' expansions are typically 10 to 20% off measurement, and sometimes far more.", "The phonons were calculated in one supercell, of 56 atoms and with one wave vector for its electrons, and interpolated to a mesh of 10×10×10, with a correction for longer polar waves.", "The interpolation has the atoms' dipoles but not their quadrupoles, which overstates the piezoelectric coupling to sound, and can steepen the gap's fall by a few hundredths of a meV/K.", "r²SCAN puts the empty f bands of Th too low, so its conduction edge may have more f character than the real one, and shift differently.", "With Th, spin–orbit coupling can change an edge and its shift.", "Fröhlich's binding, αħω, is what the field of the polar phonons alone would give a carrier at its band edge, and is only for comparison. Its mass is the square of the mean of √m over directions and over the edge's bands, a polar phonon's energy from the edge.", "A band edge's k is in the reciprocal vectors of the cell that is given.", "The gap at 300 K is the ground state's gap without spin–orbit coupling plus the shift, so it has that gap's error.", "The remaining notes are on the crystal's structure and ground state.", "With spin–orbit coupling a gap in r²SCAN is usually too narrow, so it needn't be nearer the real one than the gap without."], "caution": "Some of these results are doubtful; see the notes after them.", "values": {"slope_at_300_K_meV_per_K": -0.08, "zero_point_shift_meV": -32, "shift_at_300_K_meV": -45, "change_from_0_to_300_K_meV": -13, "band_gap_at_300_K_in_r²SCAN_eV": 0.48, "by_vibrations_at_a_fixed_lattice": {"slope_at_300_K_meV_per_K": -0.12, "zero_point_shift_meV": -38, "shift_at_300_K_meV": -61}, "by_thermal_expansion": {"slope_at_300_K_meV_per_K": 0.04, "zero_point_shift_meV": 6, "shift_at_300_K_meV": 15}, "valence_edge_at_a_fixed_lattice": {"at": "a point near k = (0.38, 0, 0)", "slope_at_300_K_meV_per_K": 0.14, "zero_point_shift_meV": 34, "shift_at_300_K_meV": 59}, "conduction_edge_at_a_fixed_lattice": {"at": "Γ", "slope_at_300_K_meV_per_K": 0.01, "zero_point_shift_meV": -4, "shift_at_300_K_meV": -1}, "frohlich_coupling": {"hole": 0.43, "electron": 0.27}, "frohlich_binding_meV": {"hole": 16, "electron": 10}, "frohlich_mass_m_e": {"hole": 0.83, "electron": 0.31}, "mean_electronic_permittivity": 18.7, "mean_static_permittivity": 34.5, "mean_polar_phonon_meV": 36, "mean_phonon_meV": 22, "rms_displacement_along_one_axis_pm": {"P": {"0 K": 4.9, "300 K": 7.7}, "Th": {"0 K": 2.9, "300 K": 6.9}}, "volume_change_in_a_learned_potential_percent": {"0 K": 0.3, "300 K": 0.74}}, "measured": ["The measured band gap is 0.44 eV, at an unstated temperature, taken here to be of the form with space group I-43d (quoted by Shein and Ivanovskii, arXiv:1009.4282, 2010).", "A measured gap includes the effects of vibrations and of spin–orbit coupling, which usually narrow it, and an optical one is lower again by the exciton's binding. Where the gap is indirect, a value that isn't said to be direct or indirect may be the lowest direct gap.", "Measured: band gap 0.44 eV (experimental value quoted from Schoenes et al.).", "Measured: band gap 0.43 eV (Th3P4 type)."], "structure": {"cell": {"a": 8.674}, "sites": [["Th", "12a", 0.375, 0, 0.25], ["P", "16c", 0.078, 0.078, 0.078]], "relaxed_in": "r²SCAN", "starting_structure": "a measured one from the Crystallography Open Database"}, "ground_state": {"method": "r²SCAN", "program": "our DFT code", "energy_above_hull_meV_per_atom": 0, "band_gap_eV": 0.53, "band_gap_with_spin_orbit_eV": 0.43, "magnetic_order": "none"}, "notes_on_the_results": {"notes": ["A second learned potential, PET-OMat, gives its own expansion, likewise of a structure that it relaxed, which moves the gap by +7 meV at 0 K and +18 meV at 300 K, with a slope of +0.050 meV/K.", "Halving that mesh moves the shifts at 0 and 300 K by 12 and 4 meV, and the slope by 0.04 meV/K.", "Another valley lies close to the valence edge, and may shift differently.", "In VASP's runs for the vibrations, the gap between the wave vectors of the ground state's edges is 0.54 eV before any shift.", "The remaining notes are on the crystal's structure and ground state.", "At its size, the gap in r²SCAN is typically 20 to 40% too narrow, by our tests, and can be under half the real one."]}, "run_times": {"this_property": ["Our DFT code, r²SCAN single point, 8 runs (14 atoms, 5×5×5 k-mesh): 11 to 13 s each on 4 vCPUs, summing to 95 s.", "Our DFT code, r²SCAN DFPT permittivity and Born charges with their ground state (14 atoms, 5×5×5 k-mesh, further k-points of its own for the field's response): 24 s on 16 vCPUs (AMD EPYC).", "The learned potential PET-MAD, relaxation, and quasi-harmonic phonons in supercells (14-atom unit cell): 2.2 min on 4 vCPUs (AMD EPYC).", "Our DFT code, r²SCAN single point with band energies, 10 runs (14 atoms, 4×4×4 k-mesh): from 9 s (bands at 1 k-point) to 26 s (bands at 2 k-points) on 4 vCPUs, summing to 2.8 min.", "The learned potential PET-OMat, relaxation, and quasi-harmonic phonons in supercells (14-atom unit cell): 61 s on 4 vCPUs (Intel Xeon)."]}}